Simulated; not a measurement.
{"formula": "RbCmPo2", "space_group": "R-3m", "property": "refractive index and optical absorption", "method": {"name": "r²SCAN+rVV10 by independent particles, moved to HSE06's gap, without excitons, local fields, phonons or spin–orbit coupling", "program": "dft", "known_error": "In our test on PbTe, whose gap spin–orbit coupling nearly closes, this method falsely made it a solar cell of 28% efficiency."}, "notes": ["In a magnet one shift for all transitions is crude, and those within an ion's own shell, which colour many such crystals, are missing. With Cm and Po, spin–orbit coupling could lower the edge by anything from almost nothing to about 1.2 eV, and no value from this spectrum is corrected for that. If p, d or f levels of Cm and Po form a band edge, spin–orbit coupling mixes them, which can brighten a weak or forbidden transition, though not one that parity forbids, and can shrink the spread between polarisations. r²SCAN+rVV10 misplaces the f levels of Cm, so the transitions from or to them are unreliable.", "Spin–orbit coupling, which is left out, may change the gap and this spectrum.", "The onsets share the error of HSE06's gap. We have no test on such magnets, and in our tests on four magnetic dioxides of actinides HSE06 missed the measured gap by 0.3 eV on average.", "The remaining notes are on the crystal's structure and ground state.", "Nearly all the compounds of Cm and Po from which the hull is built are copies of like elements' compounds, so a missing competing phase is likelier than usual.", "The ground state's two gaps alone don't show whether spin–orbit coupling has inverted the bands.", "Without spin–orbit coupling, the gap in r²SCAN+rVV10 of a compound of Pb, Bi or Po can be far wider than the real one, as it is in PbTe and Bi₂Te₃.", "With spin–orbit coupling a gap in r²SCAN+rVV10 is usually too narrow, unless the bands are inverted, so it needn't be nearer the real one than the gap without.", "r²SCAN+rVV10 can choose the wrong magnetic order, or give one to a crystal that really has none."], "caution": "Some of these results are doubtful; see the notes after them.", "values": {"refractive_index_at_long_wavelengths": 2.7, "electronic_permittivity": 7.3, "refractive_index_at_589_nm": 3.33, "refractive_index_at_589_nm_by_polarisation": {"across c": 3.53, "along c": 2.89}, "birefringence_at_long_wavelengths": 0.253, "birefringence_at_589_nm": 0.725, "abbe_number": null, "onset_of_direct_absorption_at_1_per_μm_eV": 1.84, "onset_above_band_gap_eV": 0.09, "onset_of_direct_absorption_at_10_per_μm_eV": 2.48, "direct_absorption_at_589_nm_per_μm": 4.7, "efficiency_of_an_ideal_solar_cell_0.5_μm_thick_by_direct_absorption_percent": 24.9}, "structure": {"cell": {"a": 4.661, "c": 25.858}, "sites": [["Rb", "3a", 0, 0, 0], ["Cm", "3b", 0, 0, 0.5], ["Po", "6c", 0, 0, 0.2358]], "relaxed_in": "r²SCAN+rVV10", "starting_structure": "a guess, made by putting other elements into another crystal's structure, with its cell estimated from like compounds, by learned potentials and a fit to DFT's volumes"}, "ground_state": {"method": "r²SCAN+rVV10", "program": "dft", "energy_above_hull_meV_per_atom": 0, "magnetic_order": "antiferromagnetic"}, "notes_on_the_results": {"notes": ["Spin–orbit coupling takes much of r²SCAN+rVV10's gap, so this spectrum, which lacks it, may be far from the real one.", "Every transition is moved up by 0.25 eV, which makes the least direct gap 1.75 eV, as in HSE06. That is also its band gap.", "The transition across r²SCAN+rVV10's least direct gap is weak: its Kane energy 2|p|²/m is 0.95 eV, as a mean over polarisations (1.4 across c and 0.00 along c). The first transition at that point whose mean Kane energy is 1 eV or more lies 0.58 eV higher.", "Some polarisation reaches 1 per μm at 1.76 eV, and at 2.32 eV all of them do, a spread of 0.55 eV. By axis, it is first reached at 1.80 eV across c and 2.24 eV along c.", "Up to 9 eV, the mean ε₂, smoothed by 0.1 eV, has peaks of 11 at 3.0 eV and 9.1 at 5.2 eV.", "Light of 589 nm lies above the direct gap, so the index there is the real part of a complex one, which we haven't tested and which can change fast with the wavelength. The mean index rises by 0.7489 from 656 to 486 nm, for an Abbe number of 3.1, which doesn't count, since the crystal absorbs at or near those wavelengths.", "Sunlight (AM1.5G) offers 21.1 mA/cm² above the band gap of 1.75 eV, of which a film 500 nm thick on a mirror, with no reflection at its front, absorbs 18.7. With only the radiative loss of a perfect absorber with that gap, a film's efficiency would be 24.9%.", "The order of its spins splits polarisations that the given structure makes alike, so the spread of the onsets is unsure, and the birefringence may owe something to that order."]}, "run_times": {"this_property": ["HSE06 single point with band energies (8 atoms, 30 k-points, bands at 7 k-points, spin-polarised): 3.7 min on 16 vCPUs (AMD EPYC).", "PBEsol+U single point (8 atoms, 12 k-points, spin-polarised): 5 s on 4 vCPUs (AMD EPYC).", "HSE06 single point (8 atoms, 30 k-points, spin-polarised): 1.9 min on 16 vCPUs (Intel Xeon).", "r²SCAN+rVV10 single point with independent-particle optics, 2 runs (8 atoms, 128 k-points, spin-polarised): 47 s (1 k-point for the optics, 42 empty bands) and 12 min (79 empty bands, k·p interpolation between the k-points) on 16 vCPUs.", "Together these used 4.9 vCPU-hours."]}}